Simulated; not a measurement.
{"formula": "CuMnWO6", "space_group": "P4_2nm", "property": "magnetic ground state among collinear orders", "method": {"name": "r²SCAN+U (U = 3 eV on Cu, 1.7 eV on Mn and 3 eV on W)", "program": "dft", "known_error": "On oxides and halides with a U in our tests, it told rightly whether a magnet has a net moment or is an antiferromagnet in 158 of 184, missed measured ordered moments by 0.3 μB on average, and gave an order to 10 of 11 that really have none. Its competing phases and elements may have used any of our builds. Put on one zero, their energies agreed within 0.13 meV per atom in nine of ten, but about one magnetic run in fifty ended in another state."}, "notes": ["The moments are spins alone, and a site's is that within a sphere whose radius is about 0.4 of its atom's shortest bond.", "A label such as O2 counts that element's sites, in the structure's order.", "The values with spin–orbit coupling rest on a further run, with no atom moved and the spins started along c. All the others leave it out.", "In our tests on ten oxides and oxychlorides of divalent Cu, the gap in r²SCAN with a U missed measured ones by 0.4 eV on average, and was from 1.0 too narrow to 0.4 too wide.", "Where Cu is beyond divalent, the gap and the moments can be false: r²SCAN with a U gave both to LaCuO₃, whose films are paramagnetic metals (Wang et al., arXiv:2504.07369, 2025)."], "caution": "Some of these results are doubtful; see the notes after them.", "structure": {"cell": {"a": 4.615, "c": 8.72}, "sites": [["Cu", "2a", 0, 0, 0], ["Mn", "2a", 0, 0, 0.3292], ["W", "2a", 0, 0, 0.6666], ["O", "4c", 0.1815, 0.1815, 0.4949], ["O", "4c", 0.2016, 0.2016, 0.1711], ["O", "4c", 0.2076, 0.2076, 0.8193]], "relaxed_in": "r²SCAN+U (U = 3 eV on Cu, 1.7 eV on Mn and 3 eV on W)", "starting_structure": "a calculated one from the Alexandria database"}, "values": {"magnetic_order": "antiferromagnetic", "kind_of_order_is_decided_in_this_method": true, "net_moment_μB_per_formula_unit": 0.0, "site_moments_μB": {"Cu": [0.72, -0.72], "Mn": [2.56, -2.56], "O2": [0.05, -0.05], "O3": [0.08, -0.08]}, "with_spin_orbit": {"sizes_of_spin_moments_μB": {"Cu": 0.72, "Mn": 2.56}}, "without_it_on_the_same_k_points": {"sizes_of_spin_moments_μB": {"Cu": 0.72, "Mn": 2.56}}, "list_of_orders": [{"order": "the ground state's order (spins opposed in none of the Cu–Mn pairs at 2.87 Å, half at 3.59 Å, all of the Cu–Cu pairs at 4.62 Å and all of the Cu–Mn pairs at 5.85 Å)", "energy_meV_per_magnetic_atom": -24}, {"order": "Cu opposed to Mn (spins opposed in all of the Cu–Mn pairs at 2.87 Å, all at 3.59 Å, none of the Cu–Cu pairs at 4.62 Å and all of the Cu–Mn pairs at 5.85 Å)", "energy_meV_per_magnetic_atom": -22}, {"order": "spins opposed in none of the Cu–Mn pairs at 2.87 Å, all at 3.59 Å, none of the Cu–Cu pairs at 4.62 Å and none of the Cu–Mn pairs at 5.85 Å", "energy_meV_per_magnetic_atom": -18.7}, {"order": "parallel spins", "energy_meV_per_magnetic_atom": 0}]}, "ground_state": {"method": "r²SCAN+U", "program": "dft", "energy_above_hull_meV_per_atom": 62}, "notes_on_the_results": {"notes": ["By their coarse meshes of k-points, the list's energies can be several meV off.", "Spins are parallel out to 2.87 Å, and opposed in half of the Cu–Mn pairs at 3.59 Å and in all of the Cu–Cu pairs at 4.62 Å.", "This is the lowest state found from 15 collinear starts. The list's distances and energies, per Cu or Mn atom, are from rougher runs with fewer k-points, on the structure relaxed from parallel spins. With the two compared states relaxed and with the full k-points, this state lies 25 meV per Cu or Mn atom below parallel spins. The list leaves out further states, from −14.7 up.", "The electrons with a U may settle in several states, and this is the lowest that a search found in this cell."]}}